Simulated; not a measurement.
{"formula": "Ba5Nb2O10", "space_group": "Cmc2_1", "property": "Seebeck coefficient against doping and temperature", "of": {"carriers": "electrons"}, "method": {"name": "Boltzmann equation at a constant relaxation time, on r²SCAN's bands with spin–orbit coupling", "program": "The DFT code and BoltzTraP2 26.3.1", "known_error": "In our only tests with gaps over 1 eV in r²SCAN, on three oxides and TiCoSb, whose gaps reach 2.2 eV, it fell short of all 14 measured coefficients, typically by a third. Our checks add no k-points between the lines that a note describes, so a value can occasionally be off by several times what they show, above all where many bands cross near an edge, as in a supercell."}, "notes": ["Each mass is that of one parabolic band with as many electrons and the same conductivity or Seebeck coefficient.", "The values without an axis are for grains of all orientations side by side.", "While one sign of carrier conducts, the coefficient depends on how the relaxation time changes with energy, and not on its length. The second set of values has scattering in proportion to the density of states, which in doped crystals missed measurements by more, nearly always falling short, and sometimes had the wrong sign.", "The highest power factor is sought among the dopings of 10¹⁷ to 10²¹ per cm³ that give the coefficient the carriers' own sign, and leave the Fermi level within 0.5 eV of the gap.", "Doping only moves the Fermi level in the static crystal's bands, which is crude at 10²¹ per cm³. Phonon drag and polarons are left out, and whether the crystal can be so doped or so heated isn't calculated.", "The remaining notes are on the crystal's structure and ground state.", "In a wide-gap oxide of Ti, V, Nb, Ta, Mo or W, the gap in r²SCAN is typically 0 to 15% below the measured edge of absorption, by our tests."], "structure": {"cell": {"a": 6.045, "b": 10.603, "c": 18.197}, "sites": [["Ba", "4a", 0, 0.0038, 0], ["Ba", "4a", 0, 0.0047, 0.2302], ["Ba", "4a", 0, 0.3111, 0.3874], ["Ba", "4a", 0, 0.3245, 0.6139], ["Ba", "4a", 0, 0.3477, 0.8425], ["Nb", "4a", 0, 0.3356, 0.0355], ["Nb", "4a", 0, 0.3407, 0.1967], ["O", "4a", 0, 0.071, 0.366], ["O", "4a", 0, 0.193, 0.1272], ["O", "4a", 0, 0.4769, 0.9734], ["O", "4a", 0, 0.4874, 0.7332], ["O", "8b", 0.2218, 0.407, 0.1109], ["O", "8b", 0.2289, 0.2373, 0.9904], ["O", "8b", 0.2398, 0.2847, 0.2549]], "relaxed_in": "r²SCAN", "starting_structure": "a calculated one from the Alexandria database"}, "values": {"net_doping_per_cm3": [1e+18, 1e+19, 1e+20, 1e+21], "seebeck_coefficient_microvolt_per_K": {"300 K": [-516, -320, -146, -47], "600 K": [-620, -422, -233, -80], "900 K": [-675, -477, -282, -104]}, "seebeck_coefficient_with_scattering_by_density_of_states_microvolt_per_K": {"300 K": [-456, -261, -88, -13], "600 K": [-547, -349, -160, -25], "900 K": [-604, -406, -212, -46]}, "seebeck_coefficient_by_axis_microvolt_per_K": {"a": {"300 K": [-520, -325, -152, -50], "600 K": [-629, -431, -242, -82], "900 K": [-681, -482, -287, -103]}, "b": {"300 K": [-494, -297, -118, 0], "600 K": [-576, -379, -187, -41], "900 K": [-635, -437, -243, -89]}, "c": {"300 K": [-521, -325, -150, null], "600 K": [null, null, null, null], "900 K": [null, null, null, null]}}, "conductivity_over_relaxation_time_1e18_per_ohm_m_s": {"300 K": [0.023, 0.23, 2.2, null], "600 K": [0.019, 0.19, 1.8, 13], "900 K": [0.015, 0.15, 1.4, 11]}, "conductivity_over_relaxation_time_by_axis_1e18_per_ohm_m_s": {"a": {"300 K": [0.028, 0.27, 2.6, 20], "600 K": [0.024, 0.24, 2.3, 17], "900 K": [0.019, 0.19, 1.9, 14]}, "b": {"300 K": [0.013, 0.12, 1.0, 2.9], "600 K": [0.0078, 0.077, 0.68, 2.7], "900 K": [0.005, 0.05, 0.45, 2.4]}, "c": {"300 K": [0.03, 0.3, 2.9, null], "600 K": [null, null, null, null], "900 K": [null, null, null, null]}}, "fermi_level_above_the_conduction_band_bottom_eV": {"300 K": [-0.09, -0.03, 0.05, 0.21], "600 K": [-0.24, -0.12, 0.01, 0.2], "900 K": [-0.43, -0.25, -0.06, 0.17]}, "conductivity_mass_in_electron_masses": {"300 K": [1.2, 1.2, 1.3, null], "600 K": [1.5, 1.5, 1.6, 2.2], "900 K": [1.9, 1.9, 2.0, 2.7]}, "seebeck_mass_in_electron_masses": {"300 K": [1.2, 1.2, 1.3, 1.6], "600 K": [1.3, 1.3, 1.4, 1.4], "900 K": [1.4, 1.4, 1.4, 1.3]}, "highest_power_factor_over_relaxation_time_1e10_W_per_m_K2_s": {"300 K": null, "600 K": 12, "900 K": 15}, "doping_at_that_power_factor_per_cm3": {"300 K": null, "600 K": 3e+20, "900 K": 4e+20}, "seebeck_coefficient_at_that_power_factor_microvolt_per_K": {"300 K": null, "600 K": -153, "900 K": -175}, "gap_of_these_bands_eV": 3.19}, "ground_state": {"method": "r²SCAN", "program": "dft", "energy_above_hull_meV_per_atom": 17, "magnetic_order": "none"}, "notes_on_the_results": {"notes": ["The bands have a gap of 3.19 eV, against a gap of 3.20 eV without spin–orbit coupling.", "The sums count the calculated bands' states within 1.2 eV of the band edges, with BoltzTraP2's limit on the Fermi function's argument (fd._FD_XMAX) set to 60. For the second set, our script finds the mean squared velocity at each energy in bins of 0.005 meV, on up to eight randomly shifted k-meshes.", "BoltzTraP2 interpolated the bands from 261 k-points that symmetry leaves distinct, and misses further points near the edges by about 1 meV. The crystal's lattice planes lie up to 18.2 Å apart, so each k-point near a band edge was put on a line of 16 across the zone, at right angles to those planes. As a check, the sums were repeated with lines of half as many, and with a Fourier series that is smoother from one line to the next, each time with other random shifts. That changes the given tables of Seebeck coefficients and conductivities by 5% or less, with a coefficient's size taken as at least 86 μV/K and at most 500. Any that it changes by over 5%, or doesn't give, is null, as is an axis's coefficient wherever its conductivity is. So is any mass or power factor that rests on one, or itself changes by over 10%, or whose best doping isn't settled."]}, "run_times": {"this_property": ["r²SCAN+SOC single point with band energies, 3 runs (34 atoms, 24 k-points): from 50 s (bands at 14 k-points) to 2.6 min (bands at 58 k-points) on 16 vCPUs (AMD EPYC), summing to 4.6 min.", "r²SCAN+SOC single point with band energies, 2 runs (34 atoms, 24 k-points, bands at 105 k-points): 8.8 to 11 min each on 16 vCPUs (Intel Xeon).", "BoltzTraP2, band interpolation and Boltzmann transport, 3 runs (34 atoms, 64 bands): from 45 s (140 irreducible k-points) to 79 s (261 irreducible k-points) on 4 vCPUs (Intel Xeon), summing to 3.0 min.", "Together these used 6.7 vCPU-hours."]}}